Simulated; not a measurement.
{"formula": "Sc8FeGa3", "space_group": "P6_3mc", "property": "plasma frequency and Fermi velocity", "method": {"name": "r²SCAN", "program": "The DFT code and BoltzTraP2 26.3.1", "known_error": "In our tests on 28 metals, its plasma frequencies missed the measured ones by 13% in the median and were mostly too high, most of all in the magnets Fe and FeSn, at 1.7 and 2.6 times the measured."}, "notes": ["BoltzTraP2 interpolated the bands from 264 irreducible k-points. The sums over the Fermi surface are at 300 K, without spin–orbit coupling. The plasma frequency is Drude's, unscreened. All electrons are taken to have one mean free path λ, which isn't calculated. Correlations that make electrons heavier are left out.", "These are the figures of the magnetic order that is given, and can change much with that order.", "The remaining notes are on the crystal's structure and ground state.", "r²SCAN puts the magnetic metals Cr, Fe and Co too low in energy beside many of their compounds, so one that has been made can seem unstable, most of all where that element is among its competing phases.", "r²SCAN can give a metal moments that are too large, or that the real one lacks, and can choose the wrong order."], "caution": "The crystal's structure or ground state is in some doubt; see the notes after the results.", "values": {"plasma_frequency_eV": 1.11, "rms_fermi_velocity_1e5_m_per_s": 1.15, "resistivity_times_mean_free_path_1e-16_ohm_m2": 50.5, "lowest_plasma_frequency_eV": 0.97, "highest_plasma_frequency_eV": 1.35, "resistivity_times_mean_free_path_along_best_axis_1e-16_ohm_m2": 35.8, "resistivity_times_mean_free_path_along_worst_axis_1e-16_ohm_m2": 63.7, "spin_polarisation_of_current_percent": -24}, "structure": {"cell": {"a": 9.371, "c": 6.367}, "sites": [["Sc", "2a", 0, 0, 0], ["Sc", "2b", "1/3", "2/3", 0.1089], ["Sc", "6c", 0.174, 0.826, 0.7756], ["Sc", "6c", 0.4687, 0.5313, 0.4821], ["Fe", "2b", "1/3", "2/3", 0.7149], ["Ga", "6c", 0.1639, 0.8361, 0.239]], "relaxed_in": "r²SCAN", "starting_structure": "a guess, made by putting other elements into another crystal's structure, and relaxing or resizing it with learned potentials"}, "ground_state": {"method": "r²SCAN", "program": "dft", "energy_above_hull_meV_per_atom": 6, "magnetic_order": "ferrimagnetic", "kind_of_order_is_decided_in_this_method": false}, "notes_on_the_results": {"notes": ["The plasma frequency is 0.97 eV in the ab plane and 1.35 along c, with a root mean square of 1.11.", "The resistivity times λ is 63.7 × 10⁻¹⁶ Ω m² in the ab plane and 35.8 along c, with a harmonic mean of 50.5.", "The mean plasma frequency is 0.69 eV for the majority spin and 0.88 eV for the minority spin, which add in squares. In these sums the two spins have 0.22 and 0.50 states per eV and atom, with root-mean-square velocities of 1.29 and 1.09 × 10⁵ m/s. With one relaxation time, the current's spin polarisation is 24%, in favour of the minority spin.", "The remaining notes are on the crystal's structure and ground state.", "The magnetic order is undecided, since the lowest states are too close to rank with confidence."]}, "run_times": {"this_property": ["r²SCAN single point with band energies, 7 runs (24 atoms, 216 k-points, spin-polarised): from 1.9 min (bands at 25 k-points) to 11 min (bands at 320 k-points) on 16 vCPUs (Intel Xeon), summing to 48 min.", "BoltzTraP2, band interpolation and Boltzmann transport, 4 runs (24 atoms): from 6 s (21 bands, 25 irreducible k-points) to 8 s (22 bands, 264 irreducible k-points) on 4 vCPUs (AMD EPYC), summing to 27 s.", "Together these used 13 vCPU-hours."]}}